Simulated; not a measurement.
{"formula": "Sr5Bi2O2", "space_group": "P4/mmm", "property": "surface energy and band edges", "of": {"face": "(0 0 1)", "terminations": ["O, with 2 Sr at 0.39 Å beneath it as cut", "SrBi, with O at 2.41 Å beneath it as cut"]}, "method": {"name": "r²SCAN+rVV10 on a slab", "program": "dft"}, "notes": ["The cut breaks 15.6 Sr–Bi (3.77 Å) and 3.9 Sr–O (2.41 Å) bonds per nm², for the two new faces together.", "The slab's two sides differ, so its energy and stress are their means, and any pair of numbers is in the order of the terminations.", "The slab is bare and stoichiometric. A learned potential (PET-OMat) chose its cut.", "The values leave out spin–orbit coupling.", "The remaining notes are on the crystal's structure and ground state.", "The ground state's two gaps alone don't show whether spin–orbit coupling has inverted the bands.", "Without spin–orbit coupling, the gap in r²SCAN+rVV10 of a compound of Pb, Bi or Po can be far wider than the real one, as it is in PbTe and Bi₂Te₃.", "With spin–orbit coupling a gap in r²SCAN+rVV10 is usually too narrow, unless the bands are inverted, so it needn't be nearer the real one than the gap without."], "caution": "Some of these results are doubtful; see the notes after them.", "structure": {"cell": {"a": 5.063, "c": 10.015}, "sites": [["Sr", "1a", 0, 0, 0], ["Sr", "4i", 0, 0.5, 0.2794], ["Bi", "1c", 0.5, 0.5, 0], ["Bi", "1d", 0.5, 0.5, 0.5], ["O", "2g", 0, 0, 0.2404]], "relaxed_in": "r²SCAN+rVV10", "starting_structure": "a calculated one from the Alexandria database", "slab": {"atoms": 27, "thickness_A": 30.0, "surface_cell": {"a": 5.06, "b": 5.06, "gamma": 90.0}}}, "values": {"mean_surface_energy_J_per_m2": null, "ionisation_energy_eV": null, "electron_affinity_eV": null}, "ground_state": {"method": "r²SCAN+rVV10", "program": "dft", "energy_above_hull_meV_per_atom": 61, "magnetic_order": "none"}, "notes_on_the_results": {"notes": ["As cut, the slab has an electric field inside, from a polar cut or from charge that passes between its sides, and it wasn't relaxed. Another termination of this face needn't have one. Such a field tilts a slab's levels, and makes its energy depend on its thickness. So its figures are unreliable, and none is given as a value."], "on_the_method": {"known_error": "None applies, since it gives no value."}}, "run_times": {"this_property": ["The learned potential PET-OMat, first guess at the structure, which DFT may not use (9 atoms): 9 s on 4 vCPUs (AMD EPYC).", "The learned potential PET-OMat, screening and relaxations of candidate slabs, 4 runs (at most 128 atoms): from 37 s (1 face) to 6.3 min (12 faces) on 16 vCPUs (AMD EPYC), summing to 8.3 min.", "r²SCAN+rVV10 single point, 14 runs: from 11 s (9 atoms, 836 k-points) to 2.0 min (45 atoms, 44 k-points, cell with vacuum) on 16 vCPUs, summing to 10 min.", "r²SCAN+rVV10 single point, 3 runs: from 13 s (9 atoms, 126 k-points) to 28 s (18 atoms, 4×4×4 k-mesh) on 4 vCPUs, summing to 54 s.", "r²SCAN+rVV10 single point, 6 runs: from 14 s (9 atoms, 120 k-points) to 2.8 min (54 atoms, 6 k-points, cell with vacuum) on 4 vCPUs, summing to 6.6 min.", "r²SCAN+rVV10 single point (18 atoms, 72 k-points): 11 s on 16 vCPUs (AMD EPYC).", "r²SCAN+rVV10 relaxation in a fixed cell, 2 runs (54 atoms, 6 k-points, cell with vacuum): 46 s (5 steps) and 66 s (6 steps) on 16 vCPUs (AMD EPYC).", "r²SCAN+rVV10 relaxation in a fixed cell, 4 runs (cell with vacuum): from 37 s (36 atoms, 16 k-points, 4 steps) to 1.9 min (90 atoms, 6 k-points, 7 steps) on 16 vCPUs (AMD EPYC), summing to 5.0 min.", "r²SCAN+rVV10 single point with band energies, 3 runs (cell with vacuum): from 45 s (54 atoms, 16 k-points, bands at 10 k-points) to 2.8 min (90 atoms, 6 k-points, bands at 12 k-points) on 16 vCPUs (AMD EPYC), summing to 6.2 min.", "r²SCAN+rVV10 single point with band energies (9 atoms, 64 k-points, bands at 1 k-point): 9 s on 4 vCPUs (AMD EPYC).", "HSE06 single point (9 atoms, 64 k-points): 14 s on 16 vCPUs (AMD EPYC).", "HSE06 single point, 3 runs (cell with vacuum): from 1.7 min (36 atoms, 9 k-points) to 3.4 min (54 atoms, 4 k-points) on 16 vCPUs (AMD EPYC), summing to 6.9 min.", "Together these used 11 vCPU-hours.", "These runs were for 6 cuts of its faces together."]}}